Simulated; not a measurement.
{"film": "amorphous In–Ga–Zn oxide (In:Ga:Zn = 10:1:1)", "defect": "one added H", "method": "Plane-wave PAW DFT in VASP 6.6.1, with the potentials In_d, Ga_d_GW, Zn, O and H, at 450 eV, in a periodic amorphous cell of about 72 metal atoms, made self-consistent at the one k-point (¼, ¼, ¼). Each run begins with a rough one in PBEsol, which in a charged cell gives a BRMIX warning, as it starts from neutral atoms. Every run is a single point at a structure that r²SCAN relaxed in our DFT code, in a cell that a learned potential had quenched. A defect's structure is a minimum from a search about one site. It needn't be the lowest there, nor its charge the stable one. The cell has one defect for about 100 O, and a uniform background cancels any charge. Its O are matched to the perfect film's by the least movement, which also names any vacant site, and a distance from the defect is from the nearest of that site and its H. r²SCAN and LAK are meta-GGAs, and HSE06 is a screened hybrid. A quadrupole coupling, as NMR sees it, is C_Q = eQV_zz/h, where V_zz is the largest principal value in size of the electric field gradient at the nucleus, with the atoms at rest and no spin. η is that tensor's asymmetry, from 0 to 1, and near 1 the sign of C_Q means little. Q is 2.85783 for ²H, −25.58 for ¹⁷O, 772 for ¹¹⁵In, 107 for ⁷¹Ga and 122 for ⁶⁷Zn, in mb (Pyykkö, Mol. Phys. 116, 1328, 2018), the last good to 8%. The cores are frozen, so their polarisation is left out. The atoms described are any H, any hydroxyl's O, the nearest metal to any H on metal and, where electrons are trapped, the nearby metal or pair of metals whose spheres gain most s electrons in r²SCAN. Beside an H, those must also match the metals that hold the electrons in our DFT code. If that leaves no O or no metal, the most changed one is added, which is that within 4 Å whose 1s level the defect moves most, up or down. In, Ga and Zn count as bonded to O within 2.65, 2.35 and 2.5 Å, and to H within 2.45, 2.2 and 2.25, and H to O within 1.3.", "film's_making": "The film is modelled by 7 cubic, periodic and stoichiometric cells of 177 atoms, with no surface and no hydrogen of their own. A learned potential cooled each from a melt, at 30 K/ps from 1,900 to 700 K, at no pressure. Most compositions were cooled more slowly, but those like this one then tend to crystallise. 1 more of this film's cells was dropped for beginning to crystallise. r²SCAN relaxed the cells to zero pressure, though a cube keeps a shear stress of about 1 GPa, and aged them: it put a vacancy (neutral, and +2) or a proton at each O, or a hydride beside each metal atom, relaxed, undid that and relaxed again, and kept any form that was over 0.04 eV lower with no O–O or metal–metal bond. A wider search can still find lower ones. A sputtered or ALD film isn't made so, and its structure may differ.", "known_errors": "Against PySCF's r²SCAN with all electrons in 11 small molecules, the gradients at In, Ga and Zn were on average 10 to 12% too small with the usual potentials, and 2 to 4% with semicore ones, which free the next s and p shells. With either they were about 4% too small at O, and 3% too large at H. In four cells of amorphous InGaZnO₄, semicore potentials raised In's by 10%, Ga's by 9% and Zn's by 4%. No value here is corrected for that. In five defects' cells with the usual potentials, a cutoff of 600 eV or four k-points moved an element's in r²SCAN by under 1% on average. No larger cell was tried, and no second code has repeated a film.", "lab_check": "Against seven measured couplings of Zn, Ga and O in crystalline oxides and hydroxides, r²SCAN's median miss was 20%, which misses our bar of 15%, LAK's 20% and HSE06's 18%. r²SCAN's were 20 to 26% too small at three Ga, 43% at the one Zn, and up to 17% too large at three O. With semicore potentials, which we tried afterwards, its median miss was 18%. We found none at In or H, or in a film.", "series": "Quadrupole couplings: added H atoms in amorphous In–Ga–Zn oxide (In:Ga:Zn = 10:1:1)", "cell": {"name": "cell 6, site 79", "atoms_with_no_defect": "In60 Ga6 Zn6 O105", "side_Å": 13.31, "film's_density_g/cm³": 6.57}, "charge": "−1", "hydrogen_is": "a hydroxyl", "atoms_within_4_Å_of_the_defect_or_described_below,_by_their_numbers_in_this_cell,_xyz_in_Å": "H 177: 0.00 0.00 0.00; O 88: -0.89 -0.39 -0.18; O 126: 1.63 0.21 -0.35; O 79: -0.66 2.23 0.38; In 39: 0.06 -1.97 -1.31; In 1: -1.74 1.23 -1.26; In 26: 1.55 2.18 0.46; In 55: 2.46 -1.15 1.12; O 82: 0.88 -0.67 -2.77; O 174: 1.01 1.48 2.51; Ga 63: 2.43 0.02 -2.06; O 94: -0.88 -3.07 0.44; In 46: -1.13 1.65 2.55; In 9: -0.54 -2.28 2.31; O 149: 1.93 -2.64 -0.52; O 108: -1.43 -0.57 3.16; O 173: -1.93 -2.33 -2.01; O 156: -3.57 0.56 -0.59; In 14: -2.89 -2.59 -0.24; O 87: -1.58 1.07 -3.41; In 50: 2.16 0.16 3.74", "about_this_form": ["In r²SCAN this form's highest filled level lies over the conduction edge or within 0.3 eV of it, so in a larger cell the band may take its electrons.", "Its H is bonded as at charge +1, and metals nearby trap the two further electrons. Except in Ga-rich films with no In, such forms nearly always lie over their site's form at +1 in HSE06, even with the Fermi level at the conduction edge.", "The film doesn't go back once this defect is undone, so its changes include a lasting rearrangement."], "nuclei": [{"nucleus": "²H of atom 177", "is": "a hydroxyl's H", "neighbours_(and_how_many_O_each_metal_has)": "nearest O at 0.986 and 1.68 Å; its O has In at 2.13 Å (5 O), In at 2.16 Å (6 O)", "C_Q_MHz": {"r²SCAN": 0.227, "LAK": 0.225, "HSE06": 0.229}, "η": {"r²SCAN": 0.08, "LAK": 0.08, "HSE06": 0.08}}, {"nucleus": "¹⁷O of atom 88", "is": "a hydroxyl's O", "neighbours_(and_how_many_O_each_metal_has)": "In at 2.13 Å (5 O), In at 2.16 Å (6 O); H at 0.986 Å", "from_the_defect_Å": 0.99, "in_the_perfect_film": "In at 2.06 Å (5 O), In at 2.13 Å (5 O), In at 2.15 Å (5 O), In at 2.38 Å (6 O)", "moved_from_there_Å": 3.86, "in_the_perfect_film_in_r²SCAN": {"C_Q_MHz": 3.2, "η": 0.88}, "C_Q_MHz": {"r²SCAN": -4.18, "LAK": -4.51, "HSE06": -4.14}, "η": {"r²SCAN": 0.65, "LAK": 0.54, "HSE06": 0.71}}, {"nucleus": "¹¹⁵In of atom 55", "is": "a metal with a share of the trapped electrons", "neighbours": "O at 2.16, 2.19, 2.22 and 2.28 Å; nearest metal In at 2.95 Å", "from_the_defect_Å": 2.94, "in_the_perfect_film": "O at 2.06, 2.09, 2.12, 2.13 and 2.28 Å; nearest metal In at 2.96 Å", "moved_from_there_Å": 0.31, "s_electrons_gained_in_r²SCAN": 0.13, "in_the_perfect_film_in_r²SCAN": {"C_Q_MHz": 177, "η": 0.41}, "C_Q_MHz": {"r²SCAN": 87, "LAK": -100, "HSE06": 98}, "η": {"r²SCAN": 0.69, "LAK": 0.99, "HSE06": 0.84}}, {"nucleus": "¹¹⁵In of atom 50", "is": "a metal with a share of the trapped electrons", "neighbours": "O at 2.07, 2.14, 2.15 and 2.15 Å; nearest metal In at 2.95 Å", "from_the_defect_Å": 4.33, "in_the_perfect_film": "O at 2.09, 2.12, 2.14, 2.15 and 2.17 Å; nearest metal In at 3.07 Å", "moved_from_there_Å": 0.19, "s_electrons_gained_in_r²SCAN": 0.05, "in_the_perfect_film_in_r²SCAN": {"C_Q_MHz": -166, "η": 0.84}, "C_Q_MHz": {"r²SCAN": 210, "LAK": 207, "HSE06": 218}, "η": {"r²SCAN": 0.49, "LAK": 0.47, "HSE06": 0.51}}], "other_atoms_within_4_Å": {"columns": "the atom (and its neighbours), its distance from the defect in Å, C_Q in MHz in the perfect film in r²SCAN, the same here in r²SCAN, LAK and HSE06, and η here in r²SCAN", "rows": ["O 126 (In2Ga, was In3Ga) 1.68 1.65 4.35 4.17 4.42 0.45", "O 79 (In4) 2.35 -2.33 1.74 1.71 1.75 0.50", "In 39 (6 O) 2.37 170 -116 -116 -122 0.47", "In 1 (5 O, was 4 O) 2.48 308 -125 -122 -132 0.76", "In 26 (5 O) 2.71 298 381 374 400 0.35", "O 82 (In2Ga) 2.99 4.33 4.92 4.59 5.16 0.87", "O 174 (In4) 3.08 -3.59 -3.35 -3.20 -3.49 0.92", "Ga 63 (4 O, was 5 O) 3.19 18.8 29.2 29.3 30.1 0.62", "O 94 (In4, was In3) 3.22 3.95 -2.02 -1.84 -2.08 0.18", "In 46 (6 O) 3.25 -178 180 178 193 0.80", "In 9 (4 O, was 5 O) 3.29 -108 -234 -230 -249 0.58", "O 149 (In4) 3.31 3.50 3.99 3.76 4.28 0.20", "O 108 (In3Zn) 3.52 2.06 -3.47 -3.16 -3.68 0.53", "O 173 (In3) 3.63 3.41 3.30 3.12 3.42 0.20", "O 156 (In3) 3.67 -3.73 4.01 3.70 4.23 0.59", "In 14 (5 O) 3.89 330 340 335 355 0.79", "O 87 (In4) 3.90 -2.91 -2.17 -2.06 -2.27 0.76"]}, "run_times": ["r²SCAN ground state, with core levels and field gradients, in VASP, 2 runs (177 to 178 atoms): 793 to 900 s each on 16 vCPUs (AMD EPYC).", "LAK ground state, with core levels and field gradients, in VASP (178 atoms): 996 s on 16 vCPUs (AMD EPYC).", "HSE06 ground state, with core levels and field gradients, in VASP (178 atoms): 3,199 s on 16 vCPUs (AMD EPYC)."]}